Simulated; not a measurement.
{"formula": "Ca6InGa", "space_group": "I4/mmm", "property": "plasma frequency and Fermi velocity", "method": {"name": "r²SCAN", "program": "The DFT code and BoltzTraP2 26.3.1", "known_error": "In our tests on 28 metals, its plasma frequencies missed the measured ones by 13% in the median and were mostly too high, most of all in the magnets Fe and FeSn, at 1.7 and 2.6 times the measured."}, "notes": ["BoltzTraP2 interpolated the bands from 1368 irreducible k-points. The sums over the Fermi surface are at 300 K, without spin–orbit coupling. The plasma frequency is Drude's, unscreened. All electrons are taken to have one mean free path λ, which isn't calculated. Correlations that make electrons heavier are left out."], "structure": {"cell": {"a": 5.381, "c": 19.118}, "sites": [["Ca", "4e", 0, 0, 0.2495], ["Ca", "8g", 0, 0.5, 0.0947], ["In", "2a", 0, 0, 0], ["Ga", "2b", 0, 0, 0.5]], "relaxed_in": "r²SCAN", "starting_structure": "a calculated one from the Alexandria database"}, "values": {"plasma_frequency_eV": 4.13, "rms_fermi_velocity_1e5_m_per_s": 5.61, "resistivity_times_mean_free_path_1e-16_ohm_m2": 17.5, "lowest_plasma_frequency_eV": 3.92, "highest_plasma_frequency_eV": 4.51, "resistivity_times_mean_free_path_along_best_axis_1e-16_ohm_m2": 14.1, "resistivity_times_mean_free_path_along_worst_axis_1e-16_ohm_m2": 19.9}, "ground_state": {"method": "r²SCAN", "program": "dft", "energy_above_hull_meV_per_atom": 84, "magnetic_order": "none"}, "notes_on_the_results": {"notes": ["The plasma frequency is 3.92 eV in the ab plane and 4.51 along c, with a root mean square of 4.13. On their own k-mesh, these sums have 0.72 states per eV and atom at the Fermi level.", "The resistivity times λ is 19.9 × 10⁻¹⁶ Ω m² in the ab plane and 14.1 along c, with a harmonic mean of 17.5."]}, "run_times": {"this_property": ["r²SCAN single point with band energies (8 atoms, 200 k-points, bands at 38 k-points): 10 s on 4 vCPUs (AMD EPYC).", "r²SCAN single point with band energies, 8 runs (8 atoms, 200 k-points): from 10 s (bands at 87 k-points) to 28 s (bands at 1,368 k-points) on 16 vCPUs (AMD EPYC), summing to 2.1 min.", "BoltzTraP2, band interpolation and Boltzmann transport, 5 runs (8 atoms, 7 bands): from 4 s (38 irreducible k-points) to 14 s (1,368 irreducible k-points) on 4 vCPUs (Intel Xeon), summing to 35 s.", "Together these used 37 vCPU-minutes."]}}